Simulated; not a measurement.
{"what": "Modifying a surface, as before an etch: added S, on bare Cu(110)", "coverage": "2 S atoms in the cell, which is 2.8 per nm², or 1/4 for each (1×1) cell of the unreconstructed face", "series": "The coverage changes, through 1, 2, 4, 6, 8 and 12 in the cell.", "method": "Plane-wave PAW DFT in our DFT code, with a smooth cutoff centred on 570 eV, a Γ-centred 3×5 mesh, a dipole correction, and Gaussian smearing of 0.2 eV, extrapolated to zero. Slabs and gases were relaxed in r²SCAN+rVV10. RPBE and rev-vdW-DF2 are single points on the r²SCAN+rVV10 structures and lattice, and of those only rev-vdW-DF2 has dispersion. The cell keeps the untreated lattice, so a modified layer can be strained. Energies have no zero-point, thermal or spin–orbit terms, and none is a barrier. Each slab's energy had a search for lower electronic states, spin-polarised ones included. Each gas is the lowest of a few shapes, in each functional's own lowest spin, which needn't be the measured ground state.", "starting_surface": "Cu₆₄, over 71.7 Å². The slab was cut from the bulk crystal, with 8 atomic layers. The lowest 3 are held at the bulk's places.", "search": "Basin hopping with short anneals, on the learned potentials PET-MAD-XS and PET-MAD-S (1.6), which have no spin, tried 6,836 structures, with the added atoms on the surface, in its bonds and beneath it. The lowest structures with other added elements were also tried here, first on a learned potential. The surface's own atoms could move, but none was added or lost. A structure didn't count if a molecule had come off, if two like added atoms had bonded, if one lay among the held atoms, or if it stood over 6 Å above the starting top. DFT calculated 15 of them and relaxed 3, with PET-MAD-S choosing the optimiser's steps. DFT ranked them without spin, apart from the few that had a search for lower states, and then tried 4 of the others again with spin. The lowest in this cell needn't be the real surface's form, nor one that it can reach.", "known_errors": "This kind's check against measurements passed for structures, and missed for energies and levels. In r²SCAN+rVV10, 25 bond lengths of adatoms on metals, Si and Ge were off by a mean 1.3% (0.03 Å), and the commonest site was right in all 30 layers, though for I on Ni(100) the lowest structure was a rebuilt one, and not the measured overlayer. It overbound H, O, Cl and I on metals by a mean 12% of the bond to the free atom (0.41 eV in 14 cases, against a mark of 8%), and by 28% in the four with a halogen. On those 14, rev-vdW-DF2 erred by 12% and RPBE by 5%. They take the lowest calculated coverage, which can be below the measured one. In r²SCAN+rVV10, eight changes of a work function, ionisation energy or electron affinity were off by a mean 38% (0.51 eV, against a mark of 25%), and 11 of 12 measured signs were right. The largest error was 87% (2.6 eV), for O on diamond, where the search found a rebuilt layer that the real surface needn't have. Against nine measured enthalpies of reactions among main-group gases, the bare electronic energies were off by a mean 2% (0.16 eV) in r²SCAN+rVV10, 8% in RPBE, 5% in rev-vdW-DF2 and 2% in HSE06. Against four of tungsten's fluorides, which also lack spin–orbit coupling, r²SCAN+rVV10 overbound by a mean 7% (0.9 eV). Removal energies haven't been checked against measurements, and aren't etch rates. They can jump by several eV between coverages, with how well the hole heals. Of about 1,600 whose remaining atoms another calculation also reached, a fifth were over 10% lower with the rest in its lowest known form. RPBE's removal energies can be far below the others'. In one test each on Si, TiN and HfO₂, relaxing the slabs in RPBE at its own volume raised them by 1, 5 and 19% (up to 0.65 eV), which closed under a fifth of that difference. A second search, twice as hard and from another seed, ended over 0.05 eV a cell above or below the first in 3 of 78 plain overlayers, and in 33 of 76 rebuilt layers. Those 33 differed by a median 3% of the mean reaction energy (0.04 eV), and four by over 10%. On the same structures and one k-point, VASP differed from our DFT code by a mean 0.7% in both 173 reaction energies (0.01 eV) and 100 removal energies (0.03 eV).", "lowest_structure_in_r²SCAN+rVV10": "The added atoms lie on the surface, and break none of its back bonds.", "reaction_energies_eV (negative is downhill)": [{"reaction": "1/2 S₂(g) → S(surface)", "mean_from_the_starting_surface": {"r²SCAN+rVV10": -2.79, "RPBE": -1.97, "rev-vdW-DF2": -2.45}, "methods_on_its_sign": "they agree", "mean_from_1_to_2_in_the_cell": {"r²SCAN+rVV10": -2.81, "RPBE": -1.97, "rev-vdW-DF2": -2.46}}, {"reaction": "S(g) → S(surface)", "mean_from_the_starting_surface": {"r²SCAN+rVV10": -5.22, "RPBE": -4.31, "rev-vdW-DF2": -4.91}, "methods_on_its_sign": "they agree"}, {"reaction": "H₂S(g) → S(surface) + H₂(g)", "mean_from_the_starting_surface": {"r²SCAN+rVV10": -1.98, "RPBE": -1.2, "rev-vdW-DF2": -1.69}, "methods_on_its_sign": "they agree"}], "taking_off_an_atom": {"about": "The energy to take one atom of the surface into the gas, alone or with ligands from within 5 Å. PET-MAD-S ranked up to 12 unlike atoms that have enough within that reach, mostly with only their own and the nearest others, and DFT relaxed what the easiest of those left behind. That had no further search, so each value is an upper bound on its reaction's energy in this cell. A lone atom was taken from a modified site. Bonds and moves are net changes, since a like atom can drop into the hole. Only these products were tried.", "from_this_surface": [{"leaves_as": "Cu(g)", "its_unpaired_electrons_in_r²SCAN+rVV10": 1, "energy_eV": {"r²SCAN+rVV10": 4.53, "RPBE": 3.23, "rev-vdW-DF2": 3.92}, "methods_on_the_sign": "they agree", "bonds_cut": {"Cu–Cu": 7, "Cu–S": 1}, "atoms_tried": 2, "largest_move_of_the_rest_Å": 0.26}], "from_the_starting_surface": [{"leaves_as": "Cu(g)", "its_unpaired_electrons_in_r²SCAN+rVV10": 1, "energy_eV": {"r²SCAN+rVV10": 4.51, "RPBE": 3.31, "rev-vdW-DF2": 3.91}, "methods_on_the_sign": "they agree", "bonds_cut": {"Cu–Cu": 7}, "atoms_tried": 3, "largest_move_of_the_rest_Å": 0.06}]}, "the_modified_layer": {"about": "All in r²SCAN+rVV10, as means over each group. For the surface's own atoms, two numbers are the values before and after the modification. Bonds are judged by distance. A back bond joins two of the starting surface's atoms, other than H and terminal groups, and counts as broken once it's 25% longer or another atom has gone into it. ICOHP (more negative for a stronger covalent bond, and not a bond energy) and the bond order ICOBI come from our DFT code's own, still provisional projection, and compare only between bonds of the same elements. Bader's charges are left out where their basins are in doubt. Löwdin's depend on the projection, and show only trends.", "added_atoms": [{"atoms": "2 S, bonded to 5 Cu", "height_over_those_Å": 1.29, "Bader_charge_e": -0.75, "Löwdin_charge_e": -0.78, "S–Cu": {"length_Å": 2.356, "ICOHP_eV": -1.53, "ICOBI": 0.22}}], "lowest_and_highest_added_atom_over_the_starting_top_Å": [1.07, 1.07], "mean_distance_to_the_nearest_like_added_atom_Å": {"S": 6.17}, "the_surface's_atoms": [{"atoms": "10 Cu, bonded to 1 S of the added atoms", "rise_Å": 0.01, "Bader_charge_e": [-0.01, 0.15], "change_of_Löwdin_charge_e": 0.15, "back_bonds_an_atom": {"before": 7.8, "kept": 7.8}, "kept_back_bonds": {"to": "Cu", "length_Å": [2.484, 2.508], "ICOHP_eV": [-0.9, -0.82], "ICOBI": [0.134, 0.119]}}], "broken_back_bonds_in_the_cell": 0}, "levels_eV": {"work_function_before_and_after": {"r²SCAN+rVV10": [4.54, 4.94], "RPBE": [4.3, 4.68], "rev-vdW-DF2": [4.73, 5.07]}, "its_change": {"r²SCAN+rVV10": 0.39, "RPBE": 0.39, "rev-vdW-DF2": 0.34}}, "other_structures": {"others_that_r²SCAN+rVV10_relaxed_to_within_0.01_to_0.2_eV_a_cell": 1, "some_with_other_sites_or_bonds (which needn't be the next lowest)": [{"r²SCAN+rVV10_energy_above_this_one_eV_a_cell": 0.51, "added_atoms": "1 S bonded to 5 Cu; 1 S bonded to 6 Cu. Broken bonds of the surface's own: 6. New ones: 4."}]}, "structure": {"about": "Relaxed in r²SCAN+rVV10, in Cartesian Å, and without its 32 deepest atoms.", "cell": [[10.07, 0.0, 0.0], [0.0, 7.121, 0.0], [0.0, 0.0, 28.0]], "added": ["S 3.77 5.34 11.80", "S 8.81 1.78 11.80"], "others": ["Cu 2.51 3.64 10.78", "Cu 5.04 3.64 10.78", "Cu 7.54 0.08 10.78", "Cu 0.00 0.08 10.78", "Cu 2.51 7.04 10.78", "Cu 7.54 3.48 10.78", "Cu 0.00 3.48 10.78", "Cu 5.04 7.04 10.78", "Cu 3.77 1.78 9.62", "Cu 8.81 5.34 9.62", "Cu 6.21 1.78 9.60", "Cu 1.18 5.34 9.60", "Cu 1.34 1.78 9.59", "Cu 6.37 5.34 9.59", "Cu 8.81 1.78 9.43", "Cu 3.77 5.34 9.43", "Cu 5.05 0.01 8.28", "Cu 0.01 3.57 8.28", "Cu 5.05 3.55 8.28", "Cu 0.01 7.11 8.28", "Cu 2.50 3.55 8.28", "Cu 2.50 0.01 8.28", "Cu 7.54 3.57 8.28", "Cu 7.54 7.11 8.28", "Cu 8.81 5.34 7.04", "Cu 3.78 1.78 7.04", "Cu 6.30 1.78 7.02", "Cu 1.27 5.34 7.02", "Cu 6.28 5.34 7.02", "Cu 1.25 1.78 7.02", "Cu 8.81 1.78 7.02", "Cu 3.78 5.34 7.02"]}, "run_times": ["r²SCAN+rVV10 relaxation of the starting surface in our DFT code, with other functionals' single points (64 atoms): 1,625 s on 16 vCPUs (AMD EPYC).", "r²SCAN+rVV10 relaxations of a gas in our DFT code, with other functionals' single points, 5 runs (1 to 3 atoms): 29 to 671 s each on 8 vCPUs (AMD EPYC).", "relaxations with the treatment undone, on the learned potential PET-MAD-S (1.6): 29 s on 32 vCPUs (Intel Xeon).", "r²SCAN+rVV10 relaxations of the surfaces that products leave behind, in our DFT code, with other functionals' single points, 2 runs (63 to 65 atoms): 877 to 1,825 s each on 32 vCPUs (AMD EPYC, Intel Xeon).", "basin hopping on the learned potentials PET-MAD-XS and PET-MAD-S (1.6), 2 runs (66 atoms): 472 to 804 s each on 16 vCPUs (AMD EPYC, Intel Xeon).", "r²SCAN+rVV10 relaxations of a coverage's candidates in our DFT code, with other functionals' single points, 2 runs (66 atoms): 1,390 to 1,713 s each on 32 vCPUs (AMD EPYC, Intel Xeon 6975P-C).", "relaxations with a learned potential, and not DFT (66 atoms): 3 s on one shared H100."]}